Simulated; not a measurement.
{"formula": "Ca2Ir2AlSn3", "space_group": "Cm", "property": "orbital make-up of the electronic states", "method": {"name": "r²SCAN, with Löwdin's projections of the states", "program": "our DFT code", "known_error": "In our tests on 61 crystals, our DFT code and VASP agreed within 0.05 eV on a centre and 1 point on a share nine times in ten, but another choice of orbitals often changes a share by 10 to 60% of itself, and typically moves a centre by 0.1 eV, or by 0.3 for an early metal's d and 0.7 for a metal's p."}, "notes": ["Our DFT code projects the states on free atoms' orbitals, made orthogonal by Löwdin's method, and our own script averages over energy, so counts and shares are approximate.", "A shell's centre is the mean energy of the middle 80% of its filled states, over all its element's atoms, and its marks are the means around their 10% and 90% points. Its count includes its share of the bonds, so a formally empty shell has one too.", "Energies are from the Fermi level, and states are counted down to −12 eV, or −17 for Al 3p, Sn 5s and Sn 5p. A shell may have gaps between its marks, so its centre is a mean and needn't be a level. Weight in a distant band can pull a mark far out, and the centre too.", "Densities of states are of both spins, and are converged to about 5%, except beside narrow peaks and in dips. Those at the Fermi level are averaged over about 0.1 eV, so beside a steep edge they take in its tail.", "The rest of the states lies in shells that aren't named, such as most elements' outer s, or in no orbital, as between the atoms. Most metals' empty p shells aren't projected on, so their neighbours' counts and shares take in part of that weight.", "The empty d shell of Ca is projected on for the shares, and not for the counts.", "The d shell of Ca is wide enough to take in part of the neighbours' states, so its weight at the Fermi level can be too high.", "These states are calculated without spin–orbit coupling, which would split Ir 5d and Sn 5p."], "values": {"filled_shells": {"Ir 5d": {"electrons_per_atom": 8.3, "centre_eV": -2.65, "lower_mark_eV": -4.5, "upper_mark_eV": -1.2}, "Al 3p": {"electrons_per_atom": 2.3, "centre_eV": -3.13, "lower_mark_eV": -7.7, "upper_mark_eV": -0.6}, "Sn 5s": {"electrons_per_atom": 1.5, "centre_eV": -7.71, "lower_mark_eV": -10.0, "upper_mark_eV": -2.7}, "Sn 5p": {"electrons_per_atom": 2.9, "centre_eV": -3.22, "lower_mark_eV": -6.7, "upper_mark_eV": -0.6}}, "states_at_the_fermi_level_per_eV_per_atom": 0.41, "mean_states_per_eV_per_atom_in_ranges_from_the_fermi_level": {"−1.5 to 0 eV": 0.52, "−0.3 to 0 eV": 0.44, "0 to 0.3 eV": 0.37, "0 to 1.5 eV": 0.28}, "shares_at_the_fermi_level_percent": {"Sn 5p": 33, "Ir 5d": 24, "Ca 3d": 19, "Al 3p": 9, "Sn 5s": 3, "the rest": 11}, "states_at_the_fermi_level_per_eV_per_atom_of_its_element": {"Ca 3d": 0.31, "Ir 5d": 0.4, "Al 3p": 0.31, "Sn 5s": 0.037, "Sn 5p": 0.36}}, "structure": {"cell": {"a": 10.823, "b": 4.293, "c": 7.433, "beta": 89.81}, "sites": [["Ca", "2a", 0, 0, 0], ["Ca", "2a", 0.1312, 0, 0.5213], ["Ir", "2a", 0.2713, 0, 0.9924], ["Ir", "2a", 0.8449, 0, 0.5031], ["Al", "2a", 0.7328, 0, 0.8082], ["Sn", "2a", 0.4132, 0, 0.2968], ["Sn", "2a", 0.42, 0, 0.7044], ["Sn", "2a", 0.7026, 0, 0.2007]], "relaxed_in": "r²SCAN", "starting_structure": "a calculated one from the Open Quantum Materials Database"}, "ground_state": {"method": "r²SCAN", "program": "our DFT code", "energy_above_hull_meV_per_atom": 91, "magnetic_order": "none"}, "notes_on_the_results": {"notes": ["Within 1.5 eV of the Fermi level the density of states, per eV and atom and averaged over about 0.1 eV, is highest (0.65) at −1.15 eV. Within 1.5 eV of the Fermi level it is lowest (0.18) at +0.95 eV."]}, "run_times": {"this_property": ["Our DFT code, r²SCAN single point with density of states, 2 runs (8 atoms, 405 k-points, 2,601-point k-mesh for the density of states): 51 s to 2.1 min each on 16 vCPUs.", "Of these, the runs added for the analysis of the shells (methods run: r²SCAN) used 34 vCPU-minutes.", "Of these, the runs added for the analysis of the Fermi level (methods run: r²SCAN) used 14 vCPU-minutes.", "A calculation may also rest on runs that weren't added for it."]}}